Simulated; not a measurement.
{"formula": "Ru2Rh3", "space_group": "C2/m", "property": "orbital make-up of the electronic states", "method": {"name": "r²SCAN, with Löwdin's projections of the states", "program": "our DFT code", "known_error": "In our tests on 61 crystals, our DFT code and VASP agreed within 0.05 eV on a centre and 1 point on a share nine times in ten, but another choice of orbitals often changes a share by 10 to 60% of itself, and typically moves a centre by 0.1 eV, or by 0.3 for an early metal's d and 0.7 for a metal's p."}, "notes": ["Our DFT code projects the states on free atoms' orbitals, made orthogonal by Löwdin's method, and our own script averages over energy, so counts and shares are approximate.", "A shell's centre is the mean energy of the middle 80% of its filled states, over all its element's atoms, and its marks are the means around their 10% and 90% points. Its count includes its share of the bonds, so a formally empty shell has one too.", "Energies are from the Fermi level, and states are counted down to −12 eV. A shell may have gaps between its marks, so its centre is a mean and needn't be a level. Weight in a distant band can pull a mark far out, and the centre too.", "Densities of states are of both spins, and are converged to about 5%, except beside narrow peaks and in dips. Those at the Fermi level are averaged over about 0.1 eV, so beside a steep edge they take in its tail.", "The rest of the states lies in shells that aren't named, such as most elements' outer s, or in no orbital, as between the atoms. Most metals' empty p shells aren't projected on, so their neighbours' counts and shares take in part of that weight."], "structure": {"cell": {"a": 8.474, "b": 3.788, "c": 5.986, "beta": 134.83}, "sites": [["Ru", "4i", 0.1976, 0, 0.5939], ["Rh", "2a", 0, 0, 0], ["Rh", "4i", 0.4047, 0, 0.203]], "relaxed_in": "r²SCAN", "starting_structure": "a calculated one from the Alexandria database"}, "values": {"filled_shells": {"Ru 4d": {"electrons_per_atom": 7.1, "centre_eV": -3.1, "lower_mark_eV": -5.7, "upper_mark_eV": -0.6}, "Rh 4d": {"electrons_per_atom": 8.1, "centre_eV": -3.28, "lower_mark_eV": -5.6, "upper_mark_eV": -0.9}}, "states_at_the_fermi_level_per_eV_per_atom": 1.08, "mean_states_per_eV_per_atom_in_ranges_from_the_fermi_level": {"−1.5 to 0 eV": 1.18, "−0.3 to 0 eV": 1.04, "0 to 0.3 eV": 1.14, "0 to 1.5 eV": 1.24}, "shares_at_the_fermi_level_percent": {"Rh 4d": 51, "Ru 4d": 43, "the rest": 6}, "states_at_the_fermi_level_per_eV_per_atom_of_its_element": {"Ru 4d": 1.16, "Rh 4d": 0.92}}, "ground_state": {"method": "r²SCAN", "program": "our DFT code", "energy_above_hull_meV_per_atom": 44, "magnetic_order": "none"}, "notes_on_the_results": {"notes": ["Within 1.5 eV of the Fermi level the density of states, per eV and atom and averaged over about 0.1 eV, is highest (1.52) at +1.10 eV. Within 1.5 eV of the Fermi level it is lowest (0.71) at the upper end of that range.", "The remaining notes are on the crystal's structure and ground state.", "Another structure of this formula, one from our own calculations in space group P-3m1, lies 38 meV per atom below the crystal."]}, "run_times": {"this_property": ["Our DFT code, r²SCAN single point with density of states (5 atoms, 11×11×11 k-mesh, 20×20×20 k-mesh for the density of states): 34 s on 16 vCPUs (AMD EPYC)."]}}